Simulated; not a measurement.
{"formula": "Sc4Sn", "space_group": "Imma", "property": "magnetic ordering temperature, exchange couplings and magnons", "method": {"name": "r²SCAN linear response, with a classical Monte Carlo", "program": "The DFT code and UppASD 6.0.2"}, "notes": ["The spins are turned slightly, with all the electrons free to relax, and the energy is mapped on E = −Σ J e·e over pairs of unit vectors, so a positive J favours parallel spins.", "The Curie–Weiss temperature is much rougher than an ordering temperature, and can have the wrong sign where couplings compete.", "A coupling's neighbours are the number of such pairs that an atom of its first site has, on average.", "An element's sites are numbered as they come in the structure.", "The values leave out spin–orbit coupling.", "The remaining notes are on the crystal's structure and ground state.", "r²SCAN can give a metal moments that are too large, or that the real one lacks, and can choose the wrong order."], "caution": "Some of these results are doubtful; see the notes after them.", "structure": {"cell": {"a": 4.97, "b": 6.167, "c": 15.055}, "sites": [["Sc", "4a", 0, 0, 0], ["Sc", "4e", 0, 0.25, 0.3993], ["Sc", "8h", 0, 0.0032, 0.1986], ["Sn", "4e", 0, 0.25, 0.612]], "relaxed_in": "r²SCAN", "starting_structure": "a calculated one from the Alexandria database"}, "values": {"curie_temperature_K": 296, "mean_field_temperature_K": 644, "curie_weiss_temperature_K": 591, "model_keeps_the_order": true, "magnon_bandwidth_meV": 875, "mean_spins_with_what_they_induce_μB": {"Sc1": 1.1, "Sc2": 0.71, "Sc3": 0.68}, "chief_couplings": [{"pair": "Sc3–Sc3", "distance_Å": 2.93, "neighbours": 2, "J_meV": 15.7}, {"pair": "Sc3–Sc3", "distance_Å": 3.04, "neighbours": 1, "J_meV": -2.3}, {"pair": "Sc3–Sc3", "distance_Å": 3.12, "neighbours": 1, "J_meV": 22.9}, {"pair": "Sc1–Sc3", "distance_Å": 2.99, "neighbours": 2, "J_meV": 29.5}, {"pair": "Sc1–Sc3", "distance_Å": 4.28, "neighbours": 2, "J_meV": -13.2}, {"pair": "Sc1–Sc3", "distance_Å": 4.31, "neighbours": 2, "J_meV": 8.2}, {"pair": "Sc1–Sc1", "distance_Å": 3.08, "neighbours": 2, "J_meV": 44.5}, {"pair": "Sc2–Sc3", "distance_Å": 3.27, "neighbours": 4, "J_meV": 11.1}, {"pair": "Sc1–Sc2", "distance_Å": 3.29, "neighbours": 4, "J_meV": 20.2}]}, "ground_state": {"method": "r²SCAN", "program": "dft", "energy_above_hull_meV_per_atom": 103, "magnetic_order": "ferromagnetic"}, "notes_on_the_results": {"notes": ["In this calculation it is a metal. The moment on Sn (0.12 μB) counts as induced, and not as a spin. Induced moments are by Hirshfeld's partitioning.", "All of one atom's couplings add up to: Sc1 +217, Sc2 +122, Sc3 +108 meV. The model fades them out between 12 and 24 Å, and each sum is of the faded ones, though the chief couplings are given whole.", "In the model this order is stable against every small turn, so no spiral, canting or other order lies lower.", "Moments this small change their size as they turn, which the model leaves out, so the temperatures may be wrong by a factor of two or more. Couplings that oppose this order cancel 42% of those that favour it. The Monte Carlo's figure is sensitive to errors in that share.", "The magnons are from linear spin-wave theory without anisotropy, and the stiffness D of ħω = Dq² is 196 meV Å², the geometric mean of three principal values that run from 38 to 490. That is an exchange stiffness A of 2.1 pJ/m. But the long waves depend too much on distant couplings for that to be given as a value. The higher magnons would be broadened by the electrons' spin flips. The model holds these small moments at a fixed size, so its magnons may be far off.", "The response is on a k-mesh of 384 points, with a smearing of 0.1 eV.", "A metal's distant couplings converge slowly. In our test on 142 metals of up to 16 atoms, by the force theorem, a k-mesh 1.5 times as fine, with the couplings faded out by 36 Å, changed the mean-field temperature by a median 1%. It changed those stiffnesses and magnon speeds that we would give as values by a median 3%, and one in ten by over 14%, and it reversed the order's stability against small turns in 9 of the metals."]}, "run_times": {"this_property": ["r²SCAN single point (10 atoms, 72 k-points, spin-polarised, light settings): 44 s on 4 vCPUs (Intel Xeon).", "r²SCAN single point with exchange couplings (10 atoms, 384 k-points, spin-polarised): 8.2 min on 16 vCPUs (Intel Xeon).", "UppASD, classical Heisenberg Monte Carlo temperature scan with the model's ground state and spin waves (8 spins and 8,034 couplings per cell, supercells of some thousands of spins): 11 min on 4 vCPUs (Intel Xeon).", "Together these used 3.0 vCPU-hours."]}}